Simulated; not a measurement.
{"subject": "A step of wet etching: the Si–H bond of SiHF₂–H, attacked in water by water, with 3 further water molecules", "context": "The molecule can be a dissolved product of etching. The etchant is met in rinses and every aqueous bath. Clusters and etchants are crossed systematically, so this needn't be a workable etch, and one step's rate isn't a film's etch rate.", "cluster_smiles": "F[SiH:1](F)[H:2]", "etchant_smiles": "[OH2:3]", "numbered_atoms": "1 is the centre, 2 leaves it, and 3 or an atom like it attacks. Protons on N, O, S and halogens are free to move, so the names are of the starting forms.", "total_charge": 0, "method": {"search": "A learned potential (OrbMol-v2), with a correction for the solvent that we fitted to DFT, searched at random for the complexes, intermediates and saddles, with protons passing directly or by way of the other molecules. It kept only paths on which the named etchant breaks the named bond, though a water may bind the centre too, and which leave the cluster's other bonds whole. So an attack by another of the molecules, on another bond or on a capping group may be faster. Most of that search ran on a quicker network that we taught to copy the potential, which then refined the lowest. All structures are closed shells, so no path by way of radicals, or of the solid's own electrons and holes, was searched.", "structures_and_vibrations": "B3LYP-D4 in PySCF, in a C-PCM continuum of water with SMD's radii (but at least 2 Å for metals), then converged the lowest candidates, followed each saddle downhill to both its ends by relaxations in short steps, and gave the vibrations, by differences of its forces. Its basis is def2-SVP on H to F, and def2-TZVP on heavier atoms without the main groups' f functions, with diffuse functions on N, chalcogens and halogens. Every structure, vibration and energy here is from DFT or beyond. ", "energies": "Final energies are single points by PySCF, in the def2-TZVPD basis with density fitting, in SMD's continuum of water at 25 °C, with SMD18's radii for Br and I and at least 2 Å for each metal. Elements past Kr have def2's scalar-relativistic core potentials, and there is no other relativity, no spin–orbit coupling and no counterpoise correction. The second continuum is C-PCM, with 1.2 times the van der Waals radii (1.32 Å for H, and at least 2.4 Å for metals) and no surface tensions. The values in a vacuum are on the same structures. There most ions with two or more negative charges don't bind their last electrons, which only the basis holds in. CCSD(T) is a composite estimate of its basis limit in a vacuum, with ωB97M-V's solvation energy added: Hartree–Fock in quadruple zeta, MP2's correlation extrapolated from triple and quadruple zeta (both by PySCF), and Psi4's DLPNO-CCSD(T) less its local MP2 in triple zeta, with its normal cut-offs, but for a tight one on pairs and looser ones on triples. The bases are jun-cc-pV(n+d)Z for H, B to F and Al to Cl, cc-pwCVnZ for the d block, and aug-cc-pwCVnZ less its highest diffuse shell for the heavier p block, with core potentials from Cu on. The d block's outer cores and the heavier p block's d shells are correlated, and other cores are frozen. On 14 small reactions of ours, the local approximation was 0.014 eV (0.6% of their mean size) from canonical CCSD(T) on average, and at most 0.04 eV (3%), and bound every complex a little too weakly.", "charges_and_bond_orders": "Charges, Wiberg's bond orders (both in intrinsic atomic orbitals) and frontier levels are ωB97M-V's in SMD. Atoms are numbered by their lines in that point's own structure, and angles are in degrees.", "free_energies": "A free energy adds to each method's energy the zero-point and thermal terms of a rigid rotor and harmonic oscillator, with Grimme's free-rotor entropy for soft modes, at 1 mol/L. Each state is the lowest arrangement that was found for it, with no symmetry number or entropy of conformers, so values are for one bond. Changes of conformer and of hydrogen bonds, the moves of protons away from an intermediate's centre or within the reactants' and products' complexes, and a metal's uptake of water are all taken to be fast.", "barriers_and_rates": "The barrier is the largest rise in free energy along the path, from the separate reactants, their complex, or any intermediate that is reached before that rise's top. B3LYP-D4, with estimated thermal terms, judges which minima off the path are so reached. But where such a minimum seemed deep enough to raise the barrier, and its way in lay within about 30 kJ/mol of that top, ωB97M-V at 25 °C settles it for all methods. Every method's barrier is along the path that is lowest by ωB97M-V, which needn't be its own lowest. Rates are Eyring's, with no tunnelling or recrossing. The continuum is that of pure water at 25 °C at every temperature, which is a rough stand-in for a hot or concentrated bath, and its own entropy is counted in the energy. Bringing molecules together costs a gas's entropy here, so a barrier from the separate reactants probably grows too fast with temperature, by roughly 15 kJ/mol in 100 K, and these rates give no reliable activation energy."}, "known_errors": "These calculations missed their check against measurements, in every method. On 31 measured rates of molecules in water, ωB97M-V's barriers are 13 kJ/mol (17%) off on average, which is over a hundredfold in rate. It orders 49 of 53 clearly different pairs of molecules' rates rightly, but its differences are about as far off as the measured ones are large. Against 19 etch rates of Si, Ge and their compounds, each taken as one site's barrier, it's 27 kJ/mol (30%) off, and orders only 16 of 21 clear pairs rightly, so it doesn't predict selectivities. Its 22 activation energies are 30 kJ/mol (51%) too low on average. No molecule tested an oxidation, fluoride's attack on Si, or any bond of Si or Ge but Si–O, and nothing tested HfO₂, ZrO₂, a low-k film or any III–V compound but AlN. For Si–Si and Si–H bonds, ωB97M-V's barriers are 4 kJ/mol (5%) off on average against five etch rates of silicon, in baths with no oxidant. In our own tests, three new searches in place of the one, with an earlier and less thorough way of following them up, moved 102 barriers by 4 kJ/mol (6%) on average, 13 of them by over 10, and by at most 26. Converging and vibrating the structures again in a triple-zeta basis on every atom moved 21 smaller cases' barriers by 1.2 kJ/mol (1.4%) on average, and by at most 4. The forces leave out the grid's response. Adding it, on a finer grid, moved 34 structures' free energies by 0.3 kJ/mol on average (0.4% of a typical barrier), and by at most 3.", "separate_reactants": {"about": "The zero of every level is the cluster alone at 1 mol/L, and the etchant together with its waters at 13.8 mol/L, which is pure water's 55.3 shared among such clusters, each in the continuum.", "cluster": {"centre": "Si2", "centre's_charge": 1.54, "centre's_neighbours": [{"atoms": "Si2–H4", "group": "H, which leaves", "length_ang": 1.468, "bond_order": 0.89, "charge": -0.19}, {"atoms": "Si2–F1", "group": "F", "length_ang": 1.61, "bond_order": 0.64, "charge": -0.59, "hydrogen_bonds_accepted": 0, "angle_from_the_leaving_atom": 108}, {"atoms": "Si2–F3", "group": "F", "length_ang": 1.611, "bond_order": 0.64, "charge": -0.59, "hydrogen_bonds_accepted": 0, "angle_from_the_leaving_atom": 108}, {"atoms": "Si2–H5", "group": "H", "length_ang": 1.468, "bond_order": 0.89, "charge": -0.19, "angle_from_the_leaving_atom": 117}], "highest_filled_eV": -12.052, "lowest_empty_eV": 1.12}, "etchant_with_its_waters": {"molecules": "4 H₂O", "highest_filled_eV": -11.552}}, "mechanism": "associative: the centre takes a new group, and the bond breaks afterwards", "lowest_path_found": [{"point": "the reactants' complex", "molecules": "SiH₂F₂ + 4 H₂O", "free_energy_at_25_C_kJ_per_mol": {"ωB97M-V": 22.6, "PBE0-D3(BJ)": 27.9, "r²SCAN-D4": 26.1, "LC-ωPBE-D3(BJ)": 25.2, "CCSD(T)": 25.9, "ωB97M-V in C-PCM": 23.5}, "energy_without_thermal_terms_by_ωB97M-V_kJ_per_mol": -11.9, "centre": "Si2", "centre's_charge": 1.48, "centre's_neighbours": [{"atoms": "Si2–H4", "group": "H, which leaves", "length_ang": 1.46, "bond_order": 0.88, "charge": -0.19}, {"atoms": "Si2–F1", "group": "F", "length_ang": 1.625, "bond_order": 0.61, "charge": -0.6, "hydrogen_bonds_accepted": 0, "angle_from_the_leaving_atom": 108}, {"atoms": "Si2–F3", "group": "F", "length_ang": 1.632, "bond_order": 0.6, "charge": -0.6, "hydrogen_bonds_accepted": 0, "angle_from_the_leaving_atom": 105}, {"atoms": "Si2–H9", "group": "H", "length_ang": 1.459, "bond_order": 0.88, "charge": -0.19, "angle_from_the_leaving_atom": 126}]}, {"point": "saddle 1", "what": "Between the two ends of its descents, Si2–O5 forms and H16 moves from O5 to O8.", "unstable_mode_per_cm": "128i", "that_mode_mostly_changes": ["Si2–O5", "O8–H16"], "free_energy_at_25_C_kJ_per_mol": {"ωB97M-V": 51.3, "PBE0-D3(BJ)": 50.4, "r²SCAN-D4": 45.4, "LC-ωPBE-D3(BJ)": 50.2, "CCSD(T)": 59.3, "ωB97M-V in C-PCM": 56.8}, "energy_without_thermal_terms_by_ωB97M-V_kJ_per_mol": 5.5, "centre": "Si2", "centre's_charge": 1.47, "centre's_neighbours": [{"atoms": "Si2–H4", "group": "H, which leaves", "length_ang": 1.494, "bond_order": 0.85, "charge": -0.24}, {"atoms": "Si2–F1", "group": "F", "length_ang": 1.673, "bond_order": 0.54, "charge": -0.63, "hydrogen_bonds_accepted": 0, "angle_from_the_leaving_atom": 91}, {"atoms": "Si2–F3", "group": "F", "length_ang": 1.675, "bond_order": 0.54, "charge": -0.63, "hydrogen_bonds_accepted": 0, "angle_from_the_leaving_atom": 91}, {"atoms": "Si2–O5", "group": "OH₂", "length_ang": 1.91, "bond_order": 0.41, "charge": -0.69, "hydrogen_bonds_accepted": 1, "angle_from_the_leaving_atom": 155}, {"atoms": "Si2–H9", "group": "H", "length_ang": 1.475, "bond_order": 0.86, "charge": -0.23, "angle_from_the_leaving_atom": 109}], "other_changing_bonds": [{"atoms": "O5–H16", "length_ang": 1.042, "bond_order": 0.62}, {"atoms": "O8–H16", "length_ang": 1.489, "bond_order": 0.21}]}, {"point": "intermediate 1", "what": "an adduct", "molecules": "SiH₃OF₂⁻ + H₃O⁺ + 2 H₂O", "free_energy_at_25_C_kJ_per_mol": {"ωB97M-V": 21.8, "PBE0-D3(BJ)": 18.3, "r²SCAN-D4": 14.0, "LC-ωPBE-D3(BJ)": 17.9, "CCSD(T)": 32.7, "ωB97M-V in C-PCM": 30.9}, "energy_without_thermal_terms_by_ωB97M-V_kJ_per_mol": -24.9, "centre": "Si2", "centre's_charge": 1.46, "centre's_neighbours": [{"atoms": "Si2–H4", "group": "H, which leaves", "length_ang": 1.483, "bond_order": 0.85, "charge": -0.25}, {"atoms": "Si2–F1", "group": "F", "length_ang": 1.739, "bond_order": 0.46, "charge": -0.68, "hydrogen_bonds_accepted": 0, "angle_from_the_leaving_atom": 91}, {"atoms": "Si2–F3", "group": "F", "length_ang": 1.768, "bond_order": 0.43, "charge": -0.65, "hydrogen_bonds_accepted": 1, "angle_from_the_leaving_atom": 90}, {"atoms": "Si2–O5", "group": "OH", "length_ang": 1.709, "bond_order": 0.64, "charge": -0.85, "hydrogen_bonds_accepted": 1, "angle_from_the_leaving_atom": 118}, {"atoms": "Si2–H9", "group": "H", "length_ang": 1.482, "bond_order": 0.85, "charge": -0.25, "angle_from_the_leaving_atom": 123}], "imaginary_modes_counted_as_real_per_cm": ["119i"]}, {"point": "saddle 2", "what": "Between the two ends of its descents, Si2–H4 breaks and H12 moves from O6 to H4.", "unstable_mode_per_cm": "926i", "that_mode_mostly_changes": ["O6–H12", "H4–H12"], "free_energy_at_25_C_kJ_per_mol": {"ωB97M-V": 66.2, "PBE0-D3(BJ)": 56.3, "r²SCAN-D4": 42.0, "LC-ωPBE-D3(BJ)": 65.7, "CCSD(T)": 76.0, "ωB97M-V in C-PCM": 75.6}, "energy_without_thermal_terms_by_ωB97M-V_kJ_per_mol": 28.7, "centre": "Si2", "centre's_charge": 1.63, "centre's_neighbours": [{"atoms": "Si2–H4", "group": "H, which leaves", "length_ang": 1.709, "bond_order": 0.39, "charge": -0.28}, {"atoms": "Si2–F1", "group": "F", "length_ang": 1.677, "bond_order": 0.52, "charge": -0.65, "hydrogen_bonds_accepted": 0, "angle_from_the_leaving_atom": 175}, {"atoms": "Si2–F3", "group": "F", "length_ang": 1.653, "bond_order": 0.56, "charge": -0.6, "hydrogen_bonds_accepted": 1, "angle_from_the_leaving_atom": 85}, {"atoms": "Si2–O8", "group": "OH", "length_ang": 1.648, "bond_order": 0.76, "charge": -0.93, "hydrogen_bonds_accepted": 0, "angle_from_the_leaving_atom": 91}, {"atoms": "Si2–H9", "group": "H", "length_ang": 1.475, "bond_order": 0.82, "charge": -0.23, "angle_from_the_leaving_atom": 83}], "other_changing_bonds": [{"atoms": "H4–H12", "length_ang": 0.999, "bond_order": 0.39}, {"atoms": "O6–H12", "length_ang": 1.231, "bond_order": 0.42}]}, {"point": "the products' complex", "molecules": "SiH₂OF₂ + H₂ + 3 H₂O", "free_energy_at_25_C_kJ_per_mol": {"ωB97M-V": -81.2, "PBE0-D3(BJ)": -77.4, "r²SCAN-D4": -89.3, "LC-ωPBE-D3(BJ)": -78.5, "CCSD(T)": -80.5, "ωB97M-V in C-PCM": -84.2}, "energy_without_thermal_terms_by_ωB97M-V_kJ_per_mol": -95.8, "centre": "Si2", "centre's_charge": 1.81, "centre's_neighbours": [{"atoms": "Si2–H4", "group": "H₂, which leaves", "length_ang": 3.453, "bond_order": 0, "charge": 0.0}, {"atoms": "Si2–F1", "group": "F", "length_ang": 1.609, "bond_order": 0.63, "charge": -0.59, "hydrogen_bonds_accepted": 0}, {"atoms": "Si2–F3", "group": "F", "length_ang": 1.61, "bond_order": 0.63, "charge": -0.59, "hydrogen_bonds_accepted": 0}, {"atoms": "Si2–O7", "group": "OH", "length_ang": 1.6, "bond_order": 0.84, "charge": -0.92, "hydrogen_bonds_accepted": 1}, {"atoms": "Si2–H9", "group": "H", "length_ang": 1.458, "bond_order": 0.87, "charge": -0.2}], "imaginary_modes_counted_as_real_per_cm": ["52i"]}], "barrier": {"at_25_C_kJ_per_mol": {"ωB97M-V": 66.2, "PBE0-D3(BJ)": 56.3, "r²SCAN-D4": 45.4, "LC-ωPBE-D3(BJ)": 65.7, "CCSD(T)": 76.0, "ωB97M-V in C-PCM": 75.6}, "range_over_the_methods_kJ_per_mol": 30.6, "that_range_as_percent_of_ωB97M-V's_barrier": 46, "by_ωB97M-V_it_runs": "from the separate reactants to saddle 2", "its_parts_by_ωB97M-V_kJ_per_mol": {"energy_in_a_vacuum": 83.1, "the_continuum": -54.4, "zero_point_energy": -3.1, "thermal_enthalpy": -1.3, "minus_T_times_entropy": 41.9}, "the_same_rise_by_the_structures'_B3LYP-D4_kJ_per_mol": 69.7}, "rates": [{"celsius": 25, "barrier_by_ωB97M-V_kJ_per_mol": 66.2, "log10_of_the_rate_per_second_in_pure_water": {"ωB97M-V": 1.2, "PBE0-D3(BJ)": 2.9, "r²SCAN-D4": 4.8, "LC-ωPBE-D3(BJ)": 1.3, "CCSD(T)": -0.5, "ωB97M-V in C-PCM": -0.5}}, {"celsius": 80, "barrier_by_ωB97M-V_kJ_per_mol": 74.3, "log10_of_the_rate_per_second_in_pure_water": {"ωB97M-V": 1.9, "PBE0-D3(BJ)": 3.3, "r²SCAN-D4": 5.0, "LC-ωPBE-D3(BJ)": 2.0, "CCSD(T)": 0.4, "ωB97M-V in C-PCM": 0.5}}, {"celsius": 160, "barrier_by_ωB97M-V_kJ_per_mol": 86.1, "log10_of_the_rate_per_second_in_pure_water": {"ωB97M-V": 2.6, "PBE0-D3(BJ)": 3.8, "r²SCAN-D4": 5.1, "LC-ωPBE-D3(BJ)": 2.6, "CCSD(T)": 1.4, "ωB97M-V in C-PCM": 1.4}}], "another_path": {"mechanism": "associative: the centre takes a new group, and the bond breaks afterwards", "points": ["the reactants' complex", {"point": "held point 1", "what": "No lower saddle was found for this part, in which Si2–O5 forms. In its place this is the structure relaxed with Si2–O5 held apart, from which DFT falls to the bonded side when it's let go.", "force_left_on_that_bond_eV_per_ang": 0.07, "free_energy_at_25_C_kJ_per_mol": {"ωB97M-V": 21.2, "PBE0-D3(BJ)": 21.0, "r²SCAN-D4": 20.1, "LC-ωPBE-D3(BJ)": 21.3, "CCSD(T)": 22.6, "ωB97M-V in C-PCM": 24.0}, "energy_without_thermal_terms_by_ωB97M-V_kJ_per_mol": -13.5, "note": "By ωB97M-V, with the thermal terms, it lies under a neighbouring minimum, and so is no barrier from that side.", "centre": "Si2", "centre's_charge": 1.53, "centre's_neighbours": [{"atoms": "Si2–H4", "group": "H, which leaves", "length_ang": 1.465, "bond_order": 0.89, "charge": -0.19}, {"atoms": "Si2–F1", "group": "F", "length_ang": 1.613, "bond_order": 0.64, "charge": -0.59, "hydrogen_bonds_accepted": 0, "angle_from_the_leaving_atom": 108}, {"atoms": "Si2–F3", "group": "F", "length_ang": 1.611, "bond_order": 0.64, "charge": -0.58, "hydrogen_bonds_accepted": 0, "angle_from_the_leaving_atom": 109}, {"atoms": "Si2–O5", "group": "OH₂", "length_ang": 3.368, "bond_order": 0, "charge": -0.79, "hydrogen_bonds_accepted": 1, "angle_from_the_leaving_atom": 70}, {"atoms": "Si2–H9", "group": "H", "length_ang": 1.467, "bond_order": 0.89, "charge": -0.18, "angle_from_the_leaving_atom": 118}]}, {"point": "intermediate 2", "what": "an adduct", "molecules": "SiH₄OF₂ + 3 H₂O", "free_energy_at_25_C_kJ_per_mol": {"ωB97M-V": 12.3, "PBE0-D3(BJ)": 12.0, "r²SCAN-D4": 10.6, "LC-ωPBE-D3(BJ)": 11.5, "CCSD(T)": 17.6, "ωB97M-V in C-PCM": 14.1}, "energy_without_thermal_terms_by_ωB97M-V_kJ_per_mol": -34.1, "centre": "Si2", "centre's_charge": 1.46, "centre's_neighbours": [{"atoms": "Si2–H4", "group": "H, which leaves", "length_ang": 1.473, "bond_order": 0.86, "charge": -0.23}, {"atoms": "Si2–F1", "group": "F", "length_ang": 1.693, "bond_order": 0.51, "charge": -0.66, "hydrogen_bonds_accepted": 0, "angle_from_the_leaving_atom": 94}, {"atoms": "Si2–F3", "group": "F", "length_ang": 1.644, "bond_order": 0.59, "charge": -0.61, "hydrogen_bonds_accepted": 0, "angle_from_the_leaving_atom": 116}, {"atoms": "Si2–O8", "group": "OH₂", "length_ang": 1.954, "bond_order": 0.39, "charge": -0.73, "hydrogen_bonds_accepted": 0, "angle_from_the_leaving_atom": 85}, {"atoms": "Si2–H9", "group": "H", "length_ang": 1.474, "bond_order": 0.86, "charge": -0.23, "angle_from_the_leaving_atom": 127}]}, {"point": "saddle 3", "what": "Between the two ends of its descents, Si2–H4 breaks, H11 moves from O5 to O7, H13 moves from O6 to H4 and H17 moves from O7 to O6.", "unstable_mode_per_cm": "916i", "that_mode_mostly_changes": ["O6–H13", "H4–H13"], "free_energy_at_25_C_kJ_per_mol": {"ωB97M-V": 69.1, "PBE0-D3(BJ)": 58.5, "r²SCAN-D4": 44.5, "LC-ωPBE-D3(BJ)": 66.7, "CCSD(T)": 80.3, "ωB97M-V in C-PCM": 76.1}, "energy_without_thermal_terms_by_ωB97M-V_kJ_per_mol": 35.9, "centre": "Si2", "centre's_charge": 1.63, "centre's_neighbours": [{"atoms": "Si2–H4", "group": "H, which leaves", "length_ang": 1.676, "bond_order": 0.41, "charge": -0.28}, {"atoms": "Si2–F1", "group": "F", "length_ang": 1.687, "bond_order": 0.52, "charge": -0.65, "hydrogen_bonds_accepted": 0, "angle_from_the_leaving_atom": 177}, {"atoms": "Si2–F3", "group": "F", "length_ang": 1.643, "bond_order": 0.58, "charge": -0.61, "hydrogen_bonds_accepted": 0, "angle_from_the_leaving_atom": 86}, {"atoms": "Si2–O5", "group": "OH", "length_ang": 1.659, "bond_order": 0.73, "charge": -0.9, "hydrogen_bonds_accepted": 1, "angle_from_the_leaving_atom": 88}, {"atoms": "Si2–H9", "group": "H", "length_ang": 1.477, "bond_order": 0.82, "charge": -0.23, "angle_from_the_leaving_atom": 85}], "other_changing_bonds": [{"atoms": "H4–H13", "length_ang": 1.009, "bond_order": 0.36}, {"atoms": "O6–H13", "length_ang": 1.214, "bond_order": 0.43}, {"atoms": "O6–H17", "length_ang": 1.02, "bond_order": 0.67}]}, "the products' complex"], "barrier_at_25_C_kJ_per_mol": {"ωB97M-V": 69.1, "PBE0-D3(BJ)": 58.5, "r²SCAN-D4": 44.5, "LC-ωPBE-D3(BJ)": 66.7, "CCSD(T)": 80.3, "ωB97M-V in C-PCM": 76.1}}, "net_reaction": {"about": "That bond's reaction with the neutral reagent, between separate molecules in the continuum with no explicit water, each at 1 mol/L but for water, which is pure. Against eight measured equilibria, ωB97M-V's net reactions are 28 kJ/mol (109%) too favourable for the four in which HF replaces a borate's OH, and 6 (47%) off on average for the rest.", "smiles": "F[SiH2]F + O >> O[SiH](F)F + [H][H]", "free_energy_at_25_C_kJ_per_mol": {"ωB97M-V": -96.4, "PBE0-D3(BJ)": -89.7, "r²SCAN-D4": -103.0, "LC-ωPBE-D3(BJ)": -92.0, "CCSD(T)": -95.5, "ωB97M-V in C-PCM": -104.1}, "energy_without_thermal_terms_by_ωB97M-V_kJ_per_mol": -83.2}, "starts_in_the_search": 9126, "doubts": ["Some of these results are doubtful; see the notes after them."], "series": ["Si–H, with H or F on the centre, in which what changes is the number of F groups on the centre", "SiHF₂–H with each etchant"], "structures_ang": {"the separate cluster": ["F -1.244 -0.933 -0.143", "Si 0.039 0.036 -0.063", "F 0.400 0.158 1.502", "H 1.159 -0.624 -0.744", "H -0.354 1.363 -0.552"], "the reactants' complex": ["F 1.474 1.187 -2.009", "Si 0.337 0.078 -1.663", "F 0.259 -0.743 -3.071", "H -0.946 0.765 -1.547", "O -1.677 -1.724 -0.742", "O 0.413 1.270 0.693", "O -1.337 -0.537 1.746", "O 3.118 0.998 1.189", "H 0.893 -0.868 -0.701", "H -1.464 -2.670 -0.791", "H -2.539 -1.642 -1.179", "H 0.035 2.163 0.691", "H -0.242 0.702 1.176", "H -2.177 -0.190 2.081", "H -1.565 -1.004 0.908", "H 2.146 1.111 1.080", "H 3.273 1.104 2.139"], "saddle 1": ["F -1.632 0.966 -0.273", "Si -0.586 2.185 -0.741", "F 0.655 2.561 -1.801", "H -1.597 2.713 -1.706", "O 0.703 0.926 -0.106", "O 0.436 -1.644 -1.515", "O -0.247 -2.734 0.924", "O 0.303 -0.342 2.046", "H -0.471 3.113 0.400", "H 0.658 -0.754 -1.183", "H 1.631 1.216 -0.138", "H -0.036 -2.439 0.005", "H 1.262 -1.985 -1.890", "H -0.454 0.005 2.543", "H -1.185 -2.977 0.904", "H 0.529 0.439 0.799", "H 0.029 -1.248 1.732"], "intermediate 1": ["F 1.628 3.002 -1.639", "Si 0.189 2.145 -1.169", "F -1.253 1.242 -0.689", "H -0.140 3.185 -0.165", "O 1.131 0.809 -0.669", "O 0.440 -3.273 -0.134", "O -1.773 -0.078 1.563", "O 0.574 -0.974 1.054", "H -0.314 2.169 -2.563", "H -0.330 -3.340 -0.722", "H 2.085 0.943 -0.783", "H -1.720 0.522 0.782", "H 0.341 -4.010 0.492", "H -0.362 -0.695 1.368", "H -1.824 0.503 2.338", "H 0.830 -0.270 0.341", "H 0.500 -1.880 0.595"], "saddle 2": ["F 1.765 -2.538 -1.526", "Si 1.215 -1.617 -0.237", "F 2.055 -0.285 -0.739", "H 0.786 -0.668 1.118", "O 0.839 2.303 -0.968", "O -0.363 1.243 1.138", "O -2.490 -0.160 0.312", "O -0.364 -1.724 -0.697", "H 1.847 -2.478 0.780", "H 1.458 1.558 -1.075", "H 1.400 3.077 -0.797", "H 0.296 0.203 1.132", "H 0.019 1.756 0.363", "H -3.069 0.140 -0.407", "H -3.086 -0.506 0.996", "H -1.251 0.901 0.846", "H -1.057 -1.204 -0.239"], "the products' complex": ["F -2.957 0.445 0.515", "Si -1.801 1.563 0.558", "F -2.080 2.333 1.944", "H -1.699 0.432 -2.702", "O 1.372 0.127 -1.549", "O 2.117 -2.015 0.020", "O -0.345 0.899 0.548", "O 0.502 -1.056 1.976", "H -1.982 2.497 -0.546", "H 0.839 -0.129 -2.318", "H 0.724 0.488 -0.907", "H 3.070 -1.966 0.189", "H 1.928 -1.283 -0.618", "H -0.032 0.148 1.172", "H 1.159 -1.464 1.351", "H -1.830 -0.246 -2.382", "H 1.016 -0.772 2.748"], "held point 1": ["F 0.568 -1.477 -3.527", "Si 0.031 -1.344 -2.012", "F -1.497 -0.854 -2.153", "H 0.807 -0.292 -1.351", "O -0.921 -1.081 1.207", "O 1.664 -0.233 1.547", "O 0.975 2.183 0.421", "O -1.663 1.406 0.315", "H 0.045 -2.682 -1.412", "H 0.015 -0.854 1.434", "H -1.319 -1.393 2.034", "H 1.959 -0.074 2.456", "H 1.509 0.667 1.164", "H 0.015 1.975 0.299", "H 1.331 2.267 -0.476", "H -1.499 0.484 0.633", "H -2.020 1.302 -0.580"], "intermediate 2": ["F 0.573 -2.388 -3.321", "Si -0.101 -1.326 -2.187", "F 1.187 -1.448 -1.172", "H -1.241 -2.205 -1.875", "O -1.156 -0.855 1.624", "O 0.604 1.174 2.364", "O 0.353 2.138 -0.238", "O -0.915 -0.094 -0.908", "H -0.094 -0.170 -3.101", "H -0.767 -1.724 1.807", "H -0.516 -0.202 1.993", "H 0.308 1.761 3.079", "H 1.495 0.892 2.627", "H 1.225 2.248 -0.648", "H -0.427 0.771 -0.756", "H 0.536 1.887 0.697", "H -1.065 -0.460 0.015"], "saddle 3": ["F 1.687 -2.145 0.164", "Si 0.117 -1.571 0.396", "F -0.398 -2.196 -1.034", "H -1.471 -1.092 0.636", "O 0.530 0.036 0.410", "O -2.769 0.241 -0.578", "O -0.896 2.001 -0.818", "O 3.144 0.747 0.229", "H -0.088 -2.372 1.620", "H 1.500 0.243 0.361", "H -0.290 1.382 -0.337", "H -2.951 -0.182 -1.437", "H -2.057 -0.512 0.055", "H 3.752 0.077 0.580", "H -1.000 2.770 -0.237", "H 3.335 1.545 0.748", "H -2.143 1.026 -0.758"]}, "notes_on_the_results": {"doubts": ["For intermediate 1: a further imaginary mode of 119i cm⁻¹ remained, though it was pushed along that mode and relaxed again."]}, "run_times": ["search by a learned potential (OrbMol-v2) plus a model of solvation, 2 runs (12 to 17 atoms): 287 to 876 s each on 16 vCPUs (AMD EPYC).", "convergence of saddles, with the descents to their ends, by B3LYP-D4 in C-PCM water, in PySCF, 4 runs (17 atoms): 384 to 447 s each on 4 vCPUs (AMD EPYC).", "relaxation of the lowest candidates by B3LYP-D4 in C-PCM water, in PySCF, 10 runs (2 to 17 atoms): 12 to 321 s each on 4 vCPUs (AMD EPYC, Intel Xeon).", "vibrations by B3LYP-D4 in C-PCM water, in PySCF, 8 runs (17 atoms): 141 to 233 s each on 16 vCPUs (AMD EPYC, Intel Xeon).", "search by a learned potential (OrbMol-v2) plus a model of solvation, 4 runs (2 to 6 atoms): 10 to 119 s each on 4 vCPUs (AMD EPYC).", "vibrations by B3LYP-D4 in C-PCM water, in PySCF, 5 runs (2 to 12 atoms): 4 to 235 s each on 4 vCPUs (AMD EPYC, Intel Xeon).", "def2-TZVPD single points in PySCF, in four functionals in SMD water, and in ωB97M-V also in C-PCM and a vacuum, 13 runs (2 to 17 atoms): 5 to 342 s each on 4 vCPUs (AMD EPYC, Intel Xeon)."]}